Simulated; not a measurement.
{"material": "P4₂/nmc HfO₂(001), distorted by relaxation, on Fm-3m TiC(100)", "what": "A dielectric film's permittivity, and the inverse capacitance of its ideal interface, calculated in r²SCAN+rVV10", "check_against_measurements": "The interface capacitance from this method failed its check against measurements, so it is only an ideal, abrupt interface's and shouldn't be taken for a real device's. On six measured capacitors it did worse than guessing, being about 60 m²/F too low for two of amorphous Al₂O₃, for which sapphire stood in, and from 7 too low to 9 too high for the others. The permittivities were far better than guessing, but also missed the bars that were set beforehand: the static one through a few crystals with soft modes, and the electronic one narrowly.", "cell": {"method": "Both lattices are from r²SCAN+rVV10 in VASP, and the electrode is strained to fit the film. This is the pair's smallest fit, whose faces needn't be those that would grow. The learned potential PET-MAD, with D3's dispersion, relaxed 32 placings and chose the endings and how the two lie. r²SCAN+rVV10 in our DFT code then relaxed the stack to 0.01 eV/Å, within any symmetry that it nearly had, and with the electrode's last 3 Å held where that potential left it. The DFT runs have no spin. It wasn't searched for unstable modes, and nothing tests whether the two would react.", "film": {"bulk_lattice_lengths_A": [3.564, 3.564, 5.152], "atoms": 108, "thickness_between_outer_atoms_A": 22.8, "plane_at_the_interface_before_relaxing": "4 O"}, "electrode": {"bulk_lattice_lengths_A": [4.326, 4.326, 4.326], "atoms": 50, "thickness_between_outer_atoms_A": 8.6, "plane_at_the_interface_before_relaxing": "5 Ti and 5 C", "strain_in_the_plane": "+4.2% and +4.2%"}, "shortest_distance_across": "2.01 Å, from the electrode's Ti to the film's O"}, "warnings": ["Some of these results are doubtful; see the notes after them."], "definitions": "The permittivity is along the film's normal. For a film of thickness t, 1/C per area is t/(ε ε₀) plus this one interface's inverse capacitance, and a capacitor's other interface adds its own. t counts from where the film would begin if all its atoms had the density of its middle, and each Å by which that plane is moved into the film adds 11.29/ε m²/F. A negative value only means that the film acts thinner than t. The added oxide thickness is the same quantity in Å of SiO₂. The electrode's imperfect screening is included. A small part of that, the Fermi level's rise within its bands, was worked out from its levels outside the program. Here t counts from 1.31 Å above the electrode's highest atom. Our DFT code's own output counts t from the input's dielectric_boundary, midway between the two sides, and lacks that small part, so it prints another value.", "with_relaxed_ions": {"method": "r²SCAN+rVV10, on 4×4 k-points with 0.15 eV of Gaussian smearing. A charged sheet over the film draws in 3×10¹² electrons per cm², and the values come from a straight line through the potential's change in the film. The ions relax in its field, at 0 K, with the film free along its normal and in shear but clamped in its plane. Constant forces cancel those that the first relaxation left.", "program": "Our DFT code (PAW, 500 eV)", "known_error": "The permittivity was a median of 4% from measurements at room temperature, on 39 crystals, but four of the five measured above 30 came out 18 to 110% too high. The inverse capacitance failed its check, and in trials on about 40 stacks a thicker film, a tighter relaxation or an electrode's finer k-mesh moved it by up to 0.8 m²/F, but for one that then fell into another structure.", "warnings": ["Some of these results are doubtful; see the notes after them."], "why_null": "The film is too thin or uneven for one permittivity, which varies by 4% in its middle.", "errors_from_the_lines_bend_and_any_leak_alone": {"permittivity": 0.7, "inverse_capacitance_m2_per_F": 0.3}, "static_permittivity": null, "inverse_interface_capacitance_m2_per_F": 0.3, "added_oxide_thickness_A": 0.1, "notes_on_the_results": {"warnings": ["The gate stack's results may be inaccurate because the permittivity varies by 3.6% near the middle of the film. Use a thicker film of one material."]}}, "with_frozen_ions": {"method": "r²SCAN+rVV10, on 4×4 k-points with 0.15 eV of Gaussian smearing. A charged sheet over the film draws in 3×10¹² electrons per cm², and the values come from a straight line through the potential's change in the film. The ions are frozen.", "program": "Our DFT code (PAW, 500 eV)", "known_error": "The permittivity was 5% too high on average, against 36 measured crystals. This inverse capacitance wasn't compared with measurements. A k-mesh twice as fine moved it by up to 0.3 m²/F on ten electrodes. VASP repeated it within 0.5 on five of the six stacks that had a value in both codes.", "warnings": ["Some of these results are doubtful; see the notes after them."], "errors_from_the_lines_bend_and_any_leak_alone": {"permittivity": 0.05, "inverse_capacitance_m2_per_F": 0.4}, "electronic_permittivity": 4.6, "inverse_interface_capacitance_m2_per_F": 1.0, "added_oxide_thickness_A": 0.3, "notes_on_the_results": {"warnings": ["The gate stack's results may be inaccurate because the permittivity varies by 1.2% near the middle of the film. Use a thicker film of one material."]}}, "bulk_crystal": {"method": "The dielectric response of the film's bulk crystal in r²SCAN+rVV10, along the film's normal, at 0 K and in a fixed cell", "program": "our DFT code", "known_error": "Against measurements, the electronic value was 5% too high on average (41 crystals). The static one was a median of 5% off (43), but up to 60% too high where a mode is soft, and over three times too high in rutile.", "warnings": ["Some of these results are doubtful; see the notes after them."], "pressure_at_this_lattice_GPa": 1.3, "static_permittivity": 16.9, "electronic_permittivity": 4.48, "notes_on_the_results": {"warnings": ["The static dielectric tensor may be off by 0.2% because a polar mode is soft. Rerun with .accuracy('high') and without any SCF tolerance, then compare the two tensors."]}}, "structure": {"about": "As relaxed above. The first 108 atoms are the film's.", "cell_in_the_plane_A": [[7.128, 0.0], [0.0, 7.128]], "symbols": "O Hf O O Hf O O Hf O O Hf O O Hf O O Hf O O Hf O O Hf O O Hf O O Hf O O Hf O O Hf O O Hf O O Hf O O Hf O O Hf O O Hf O O Hf O O Hf O O Hf O O Hf O O Hf O O Hf O O Hf O O Hf O O Hf O O Hf O O Hf O O Hf O O Hf O O Hf O O Hf O O Hf O O Hf O O Hf O O Hf O Ti C Ti C Ti C Ti C Ti C Ti C Ti C Ti C Ti C Ti C Ti C Ti C Ti C Ti C Ti C Ti C Ti C Ti C Ti C Ti C Ti C Ti C Ti C Ti C Ti C", "positions_A": "1.32 -0.69 39.20; 1.23 1.07 38.29; 6.68 1.65 37.19; 1.19 -0.25 36.57; 6.68 0.05 35.40; 7.00 1.86 34.42; 1.46 -0.15 34.03; 1.75 1.66 33.06; 0.14 1.89 31.74; 1.90 0.08 31.44; 0.07 0.00 30.43; -0.12 1.61 29.09; 1.66 -0.17 28.85; 1.73 1.68 27.81; 0.14 1.88 26.46; 1.92 0.10 26.24; 0.07 0.03 25.20; -0.12 1.63 23.87; 1.63 -0.19 23.60; 1.74 1.69 22.59; 0.09 1.81 21.30; 1.98 0.15 21.01; 7.09 0.16 19.96; 0.20 1.82 18.75; 1.47 6.89 18.49; 0.86 1.15 16.91; 5.93 1.66 16.50; 1.33 2.93 39.09; 1.37 4.69 38.18; 6.63 4.80 37.46; 1.41 3.53 36.35; 6.59 3.46 35.68; 6.63 5.24 34.75; 1.72 3.63 33.69; 1.85 5.40 32.73; -0.10 5.76 32.10; 1.68 4.09 31.00; -0.04 3.48 30.11; -0.59 5.44 29.53; 1.18 3.66 28.36; 1.85 5.36 27.49; -0.13 5.93 26.93; 1.66 4.15 25.74; -0.04 3.48 24.87; -0.60 5.47 24.29; 1.13 3.69 23.11; 1.87 5.37 22.18; 6.98 5.82 21.47; 1.71 4.04 20.51; 7.06 3.44 19.77; 0.46 4.48 18.10; 1.92 3.00 16.59; 2.07 5.24 17.01; 0.29 6.28 16.41; 5.12 0.04 39.12; 4.85 1.84 38.19; 3.05 1.23 37.51; 4.98 -0.29 36.43; 3.03 -0.11 35.71; 3.05 1.67 34.77; 5.26 0.09 33.73; 5.42 1.84 32.73; 3.47 2.18 32.11; 5.25 0.51 31.01; 3.53 -0.09 30.11; 2.97 1.87 29.54; 4.74 0.10 28.37; 5.41 1.80 27.49; 3.44 2.37 26.94; 5.20 0.58 25.74; 3.50 -0.12 24.87; 2.95 1.87 24.33; 4.74 0.07 23.15; 5.36 1.80 22.32; 3.41 2.42 21.73; 5.11 0.74 20.58; 3.47 7.04 19.57; 3.32 1.88 18.82; 5.58 6.54 18.63; 4.03 2.29 16.84; 2.93 0.38 16.55; 4.69 3.60 39.11; 4.90 5.42 38.20; 3.14 5.20 37.17; 4.75 3.13 36.49; 3.15 3.62 35.36; 3.43 5.43 34.40; 5.04 3.45 34.00; 5.31 5.26 33.05; 3.70 5.46 31.73; 5.47 3.65 31.43; 3.63 3.56 30.43; 3.45 5.18 29.08; 5.22 3.39 28.85; 5.30 5.24 27.81; 3.70 5.44 26.44; 5.49 3.67 26.25; 3.63 3.58 25.21; 3.42 5.16 23.80; 5.20 3.41 23.68; 5.30 5.23 22.60; 3.73 5.46 21.19; 5.50 3.67 21.11; 3.71 3.59 19.98; 3.27 5.19 18.66; 5.28 3.58 18.55; 5.85 5.17 17.27; 4.14 4.38 16.44; 4.47 4.56 6.09; 3.75 2.42 6.00; 3.75 2.42 8.13; 4.47 4.56 8.12; 4.46 4.56 10.25; 3.75 2.41 10.24; 3.77 2.41 12.40; 4.46 4.54 12.36; 4.49 4.58 14.44; 3.82 2.35 14.52; 5.89 1.71 6.09; 5.18 6.70 6.00; 5.18 6.70 8.13; 5.89 1.71 8.12; 5.89 1.71 10.25; 5.18 6.69 10.24; 5.18 6.69 12.36; 5.90 1.71 12.37; 5.93 1.71 14.48; 5.16 6.62 14.49; 1.62 3.13 6.09; 0.90 0.99 6.00; 0.90 1.00 8.13; 1.61 3.13 8.12; 1.62 3.13 10.26; 0.91 1.00 10.24; 0.91 1.00 12.39; 1.62 3.14 12.40; 1.61 3.15 14.49; 0.90 1.08 14.51; 3.04 0.28 6.09; 2.33 5.27 6.00; 2.33 5.27 8.13; 3.04 0.28 8.12; 3.04 0.29 10.26; 2.33 5.27 10.25; 2.32 5.27 12.39; 3.04 0.27 12.39; 3.08 0.26 14.50; 2.28 5.27 14.55; 0.19 5.98 6.09; 6.60 3.85 6.00; 6.61 3.85 8.13; 0.19 5.98 8.12; 0.20 5.99 10.25; 6.61 3.85 10.25; 6.60 3.84 12.36; 0.19 6.00 12.36; 0.14 5.95 14.43; 6.60 3.90 14.53"}, "notes_on_the_results": {"warnings": ["In the film's middle, bonds have changed by 0.31 Å rms and the spacing by +1.6%. So it is no longer quite the named crystal.", "At the interface, 1 O of the film's atoms lost at least half of their bonds within it."]}, "run_times": ["structure search with the learned potential PET-MAD and D3 (158 atoms): 1,101 s on 16 vCPUs (AMD EPYC).", "r²SCAN+rVV10 relaxation of the stack in our DFT code (158 atoms): 1,129 s on 32 vCPUs (AMD EPYC).", "r²SCAN+rVV10 gating of the stack with frozen ions in our DFT code (158 atoms): 620 s on 32 vCPUs (AMD EPYC).", "r²SCAN+rVV10 gating of the stack with relaxed ions in our DFT code (158 atoms): 2,397 s on 60 vCPUs (Intel Xeon).", "r²SCAN+rVV10 dielectric response of the bulk crystal in our DFT code (6 atoms): 34 s on 16 vCPUs (AMD EPYC)."]}